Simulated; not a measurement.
{"formula": "Ca3Fe2(SeO3)6", "space_group": "R-3c", "property": "electric field gradients and quadrupole couplings", "method": {"name": "r²SCAN+U (U = 2.5 eV on Fe)", "program": "dft", "known_error": "In our tests on 74 crystals, none a known magnet or with a U, 83 quadrupole couplings lay typically 10% from the measured ones, but small ones can be far off, and in four salts with nearly degenerate d orbitals Fe's Mössbauer splittings were mostly 1.6 to 3 times too large."}, "notes": ["The gradients are for atoms at rest. Vzz is the tensor's principal value of largest size. A coupling is the size of eQVzz/h, for the isotope's tabulated quadrupole moment Q (Stone, IAEA, INDC(NDS)-0833, 2021). A site's number counts its element's sites in the structure's order.", "The gradients are those of the magnetic state, whose order, uneven filling of the orbitals or slight distortion can give a site a gradient or an asymmetry that the structure's symmetry forbids. Where it makes a site's atoms differ, the largest is given. An NQR line leaves out the hyperfine field of that order, which would split it.", "The remaining notes are on the crystal's structure and ground state.", "In our tests on oxides, the gap in r²SCAN with a U missed measured ones by 0.5 eV on average, and was about as often too wide as too narrow.", "r²SCAN+U can choose the wrong magnetic order, or give one to a crystal that really has none."], "structure": {"cell": {"a": 8.537, "c": 39.223}, "sites": [["Ca", "18e", 0.4104, 0, 0.25], ["Fe", "6a", 0, 0, 0.25], ["Fe", "6b", 0, 0, 0], ["Se", "36f", 0.0106, 0.2967, 0.803], ["O", "36f", 0.0612, 0.2295, 0.3913], ["O", "36f", 0.0624, 0.2102, 0.0313], ["O", "36f", 0.0968, 0.221, 0.2192]], "relaxed_in": "r²SCAN+U (U = 2.5 eV on Fe)", "starting_structure": "a calculated one from the Materials Project"}, "values": {"sites": {"Ca": {"Vzz_1e21_V_per_m2": 1.77, "asymmetry": 0.43, "isotope": "43Ca", "quadrupole_coupling_size_MHz": 1.75, "highest_NQR_line_MHz": 0.368}, "Fe1": {"Vzz_1e21_V_per_m2": -1.69, "asymmetry": 0.0}, "Fe2": {"Vzz_1e21_V_per_m2": -1.08, "asymmetry": 0.0}, "Se": {"Vzz_1e21_V_per_m2": -36.3, "asymmetry": 0.15}, "O1": {"Vzz_1e21_V_per_m2": 14.6, "asymmetry": 0.11, "Vzz_axis": "towards a neighbouring Se", "isotope": "17O", "quadrupole_coupling_size_MHz": 9.01, "highest_NQR_line_MHz": 2.7}, "O2": {"Vzz_1e21_V_per_m2": 13.2, "asymmetry": 0.23, "Vzz_axis": "at right angles to c (towards a neighbouring Se)", "isotope": "17O", "quadrupole_coupling_size_MHz": 8.16, "highest_NQR_line_MHz": 2.42}, "O3": {"Vzz_1e21_V_per_m2": 13.2, "asymmetry": 0.46, "Vzz_axis": "towards a neighbouring Se", "isotope": "17O", "quadrupole_coupling_size_MHz": 8.17, "highest_NQR_line_MHz": 2.36}}}, "ground_state": {"method": "r²SCAN+U", "program": "dft", "energy_above_hull_meV_per_atom": 0, "magnetic_order": "ferrimagnetic"}, "notes_on_the_results": {"notes": ["By Löwdin's projections, O1's p orbital along the axis of Vzz holds 1.39 electrons, and the two across it 1.79 each on average; O2's p orbital along the axis of Vzz holds 1.43 electrons, and the two across it 1.80 each on average; O3's p orbital along the axis of Vzz holds 1.43 electrons, and the two across it 1.80 each on average. These counts move charge from anions to cations, so they compare only between sites with like neighbours, and to about 0.03 electron. In our tests such counts followed large changes of a gradient, but not always those of about 10%.", "The remaining notes are on the crystal's structure and ground state.", "Its opposed Fe moments are equal, as in an antiferromagnet, and it counts as ferrimagnetic only because no symmetry relates their sites."]}, "run_times": {"this_property": ["r²SCAN+U single point with electric field gradients (58 atoms, 64 k-points, spin-polarised): 91 s on 16 vCPUs (AMD EPYC).", "r²SCAN+U single point (58 atoms, 64 k-points, spin-polarised): 2.0 min on 16 vCPUs (AMD EPYC).", "Together these used 56 vCPU-minutes."]}}